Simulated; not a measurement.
{"formula": "In2TiO5", "space_group": "Pnma", "property": "point defect", "of": {"defect": "Mg on In's site", "site": ["In", "4c", 0.1725, 0.25, 0.7395]}, "method": {"name": "HSE06 supercell at one k-point, with the atoms held where r²SCAN left them after a search in PBEsol, and corrected for its size", "program": "VASP 6.6.1, with our DFT code for the band gap and the permittivities, and pydefect 0.10.1 for the correction", "known_error": "Only two deep acceptors' levels were checked, which were 0.06 and 0.13 eV deeper than measured."}, "notes": ["Only the nearest neighbours are listed, so longer bonds may be left out.", "In such a compound of Ti, HSE06's gap may be too wide as well as too narrow, and the levels' depths err with it.", "The remaining notes are on the crystal's structure and ground state.", "The gap in r²SCAN is typically 20 to 30% too narrow, by our tests."], "caution": "Some of these results are doubtful; see the notes after them.", "structure": {"cell": {"a": 7.277, "b": 3.5, "c": 14.955}, "sites": [["In", "4c", 0.0999, 0.25, 0.0835], ["In", "4c", 0.1725, 0.25, 0.7395], ["Ti", "4c", 0.1088, 0.25, 0.4222], ["O", "4c", 0.2411, 0.25, 0.3195], ["O", "4c", 0.3464, 0.25, 0.4957], ["O", "4c", 0.3714, 0.25, 0.1487], ["O", "4c", 0.4264, 0.25, 0.9545], ["O", "4c", 0.4391, 0.25, 0.6756]], "relaxed_in": "r²SCAN", "starting_structure": "a calculated one from the Materials Project"}, "values": {"host_band_gap_eV": 3.69, "stable_charges": [2, -1], "further_charges_may_be_stable": true, "transition_levels": [{"charges": "+2/-1", "above_valence_band_eV": 1.04, "below_conduction_band_eV": 2.65}]}, "ground_state": {"method": "r²SCAN", "program": "our DFT code", "energy_above_hull_meV_per_atom": 0, "magnetic_order": "none"}, "notes_on_the_results": {"notes": ["Charges from +3 to −1 were calculated, in a supercell of 128 atoms whose images lie 10.1 Å apart. There, at one mean-value k-point, away from Γ, VASP relaxed 14 defect structures with PBEsol, and then, with r²SCAN, the best at each charge that the defect held. A relaxation stops, often at its first step in the second functional, once it is predicted to gain under 4 meV more in the first or 8 meV in the second, and that gain is counted. One that runs out of steps may have up to 50 meV left. The size correction (after Kumagai and Oba) uses a static permittivity of 18 to 28 by axis. Of two sites it is on the one that is lowest at a charge of −1, by 0.19 eV in PBEsol. Its other charges were started only there, and on another site its levels may differ.", "VASP then ran HSE06 on four of the defect's structures and on the perfect cell, with the atoms held. Those are the states that were stable in r²SCAN or might become so, and the hybrid hasn't tested any other charge. The valence-band top is the perfect cell's highest level, moved by r²SCAN's step from its k-point to the true top, and the gap of 3.7 eV is HSE06's by our DFT code.", "As the Fermi level rises through the gap, the defect's charge goes from +2 to −1. (+2/−1) lies 1.04 eV above the valence-band top and 2.65 eV below the conduction-band bottom. It takes more than one electron at once (negative U), and there the charge +1 lies 0.03 eV higher and 0 lies 0.18 eV higher.", "Counting from the valence-band top, the study from r²SCAN's energies, in the same gap, has (+2/−1) at 0.93 eV.", "At a charge of −1, it has 6 O at 2.07 to 2.27 Å, where In had 6 O at 2.12 to 2.24 Å. At a charge of +2, with one unpaired electron and 92% of the atoms' spin on two O, it has 6 O at 1.96 to 2.22 Å, where In had 6 O at 2.12 to 2.24 Å, and lies 0.4 Å off the site, and one O atom has moved 1.2 Å off its site.", "At a charge of +1, HSE06 leaves a force of 1.0 eV/Å, net of any in the perfect cell, on an atom of a localised state that misses being stable by 0.03 eV, so that state might gain up to some tenths of an eV by relaxing."]}, "run_times": {"this_property": ["Our DFT code, r²SCAN single point (32 atoms, 30 k-points): 18 s on 4 vCPUs (AMD EPYC).", "Our DFT code, HSE06 single point with band energies (32 atoms, 30 k-points, bands at 3 k-points): 3.9 min on 16 vCPUs (AMD EPYC).", "Our DFT code, r²SCAN single point with band energies (32 atoms, 64 k-points, bands at 4 k-points): 13 s on 16 vCPUs (AMD EPYC).", "Our DFT code, r²SCAN DFPT Γ-point phonons, permittivity and Born charges with their ground state (32 atoms, 42 k-points, further k-points of its own for the field's response): 1.8 min on 16 vCPUs (AMD EPYC).", "pydefect, finite-size charge corrections, 27 runs: 2 to 5 s each on 4 vCPUs, summing to 63 s.", "Its runs, timed or not, include those on the perfect crystal, and the semilocal search for the defect's structures."]}}